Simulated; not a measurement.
{"formula": "Cu2BeSiS4", "space_group": "I-42m", "property": "piezoelectric response", "method": {"name": "r²SCAN, from the Berry phases and stresses of strained cells, the Born charges and the vibrations at Γ, at 0 K", "program": "dft", "known_error": "In our tests of r²SCAN on three crystals like wurtzite, d₃₃ was 2 to 20% from the measured one, and a soft crystal's coefficients, or those whose electrons' and atoms' parts largely cancel, can be much further off."}, "notes": ["The coefficients are the independent ones of one domain, in Voigt's notation, with x along a and y in the plane of a and b. e is for a held strain, and d for a free crystal.", "The remaining notes are on the crystal's structure and ground state.", "r²SCAN puts Cu's and Ag's filled d levels too high, so such a compound's gap is typically 0.6 to 1.1 eV too narrow, and can close."], "caution": "Some of these results are doubtful; see the notes after them.", "values": {"largest_longitudinal_e_C_per_m2": 0.07, "largest_longitudinal_d_pC_per_N": 0.6, "largest_shear_d_pC_per_N": 1.8, "size_of_hydrostatic_d_pC_per_N": 0.0, "largest_longitudinal_g_mV_m_per_N": 8.2, "largest_thickness_coupling_k2_percent": 0.0, "largest_shear_thickness_coupling_k2_percent": 0.3, "largest_clamped_film_e31f_C_per_m2": 0.11, "largest_harvesting_figure_GPa": 0.2, "e_C_per_m2": {"e14": -0.11, "e36": 0.03}, "d_pC_per_N": {"d14": -1.8, "d36": 0.4}, "elastic_constants_GPa": {"C11": 133, "C12": 74.6, "C13": 74.3, "C33": 137, "C44": 59.9, "C66": 60.4}}, "structure": {"cell": {"a": 5.005, "c": 10.596}, "sites": [["Cu", "4d", 0, 0.5, 0.25], ["Be", "2a", 0, 0, 0], ["Si", "2b", 0, 0, 0.5], ["S", "8i", 0.2493, 0.2493, 0.1158]], "relaxed_in": "r²SCAN", "starting_structure": "a calculated one, made by putting other elements into a structure from the Materials Project or the Crystallography Open Database and relaxing it with the learned potential PET-OMat"}, "ground_state": {"method": "r²SCAN", "program": "dft", "energy_above_hull_meV_per_atom": 35, "magnetic_order": "none"}, "notes_on_the_results": {"notes": ["The longitudinal e is largest in size along (x, y, z) = (0.58, 0.58, 0.58), at −0.07 C/m². Of that, −0.69 comes from the electrons with the atoms held, and +0.62 from the atoms' shifts, to which the vibration at 445 cm⁻¹ (59% Be, 29% S and 12% Si, by kinetic energy) gives +0.31.", "A plate's most nearly longitudinal thickness vibration has a coupling k² of under 0.1%, however the plate is cut. A shear thickness vibration's k² is up to 0.3%, with the normal along the lattice's [110]. Its motion is along (x, y, z) = (0.00, 0.00, 1.00), with an e of 0.11 C/m² in size and a stiffness at zero field of 59.9 GPa. The static permittivity along that normal is 8.8.", "In a film that its substrate holds in the plane, the transverse coefficient e₃₁,f, which is the charge on its faces for a stretch in the plane, is up to 0.11 C/m² in size, with the film's normal along a. With that normal, e₃₁,f is −0.11 C/m² for a stretch along (x, y, z) = (0.00, 0.71, 0.71), against +0.11 for one across that. Of the −0.11, −0.63 comes from the electrons with the atoms held, and +0.52 from the atoms' shifts, to which the vibration at 445 cm⁻¹ (59% Be, 29% S and 12% Si, by kinetic energy) gives +0.41. The harvesting figure e₃₁,f²/ε is up to 0.2 GPa, with the normal along a, where the film's relative permittivity is 8.8.", "In size, the largest longitudinal d is 0.6 pC/N, along (x, y, z) = (0.58, 0.58, 0.58). The largest voltage coefficient g of a plate with electrodes on its faces, which is d over the free crystal's permittivity, both along its normal, is 8.2 mV m/N, along (x, y, z) = (0.57, 0.57, 0.58). The largest shear coefficient of any cut is 1.8 pC/N in size, with the field along a, and the shear in the plane normal to the field. The crystal isn't polar, so an equal pressure on all sides gives no polarisation.", "The electrons' and the atoms' parts largely cancel, so e and the figures that follow from it are rough.", "The remaining notes are on the crystal's structure and ground state.", "The crystal lies 35 meV per atom above another structure of this formula, one from our own calculations in space group I-4."]}, "run_times": {"this_property": ["r²SCAN DFPT Γ-point phonons, permittivity and Born charges with their ground state (8 atoms, 128 k-points, further k-points of its own for the field's response): 20 s on 16 vCPUs (AMD EPYC).", "r²SCAN single point with Berry-phase polarisation, 5 runs (8 atoms, 5×5×5 k-mesh): 14 to 21 s each on 4 vCPUs (AMD EPYC), summing to 89 s.", "Together these used 11 vCPU-minutes."]}}